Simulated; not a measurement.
{"step": "IrF6* → IrF5* + F*", "covered_by": "F*, 10 in the cell, or 9.8 a nm²", "face": "IrAl(110)", "about": "Part of a network of reactions for the thermal atomic layer deposition of IrAl on itself. The slab was cut from the crystal at rev-vdW-DF2's lattice (a = 3.006 Å), and is 6.5 Å thick, with its lowest 50% of atoms held and Al and Ir outermost. In rev-vdW-DF2 it had the lowest surface energy, by only 1 to 3%, of 8 endings of 5 low-index faces that aren't polar, each in its smallest cell, at chemical potentials midway between those of the film's equilibria with its two neighbouring solids. In rev-vdW-DF2's tests of this slab with Cl, CO and an adatom, a finer k-mesh than the energies' moved an energy of adsorption by up to 0.04 eV (2.2%), a wider cell (where the site was the same) by 0.02 eV (1.0%), and more held layers by 0.08 eV (4.1%), where the percentages are of those energies' mean size.", "method": "Plane-wave PAW DFT in our DFT code. rev-vdW-DF2 made the structures and vibrations, from starts that learned potentials proposed, and r²SCAN+rVV10, optB88-vdW and RPBE are single points on those structures. optB88-vdW is close kin to rev-vdW-DF2, so their agreement shows little. RPBE has no dispersion, so it binds large fragments too weakly, to the slab and to each other. A star marks what is adsorbed. Energies are electronic, with no zero-point energy unless they say so. PET-MAD ran with D3 dispersion. The slab is Al32Ir32, with its lowest 32 atoms held, in a cell of 1.02 nm² by 25 Å, with a dipole correction. Its k-mesh is 2×2 shifted for structures and 3×3 for energies, which are extrapolated from a Gaussian smearing of 0.2 eV. Each energy had a search for lower electronic states. rev-vdW-DF2's also tested for a magnet, and the other methods have spin only where it found one. In a bond or a structure the slab's atoms are marked (s) and the layer's (l), and z is from the slab's highest atom under the layer alone. Atoms count as bonded within 1.22 times the sum of their covalent radii plus 0.1 Å, and hollows of different stacking aren't told apart. Wavenumbers are with the slab held still, so by the reduced mass the stretch of a bond to one of its atoms is too low, by up to about half where that atom is much the lighter. The layer is held still too, so the stretch of a heavy atom's bond to one of its light atoms can be several times too low. The layer's copies are spectators, and whatever the equation names is added to them. Every structure has that same count, which stay whole on the slab but are arranged anew, and its energy is taken against the layer alone, as its own search arranged it, which needn't be the lowest way. What is added can squeeze the spectators into the rest of a small cell, which can cost more than on a wide face at this coverage. Only a metal atom that is added, bare or in a complex, may bond to spectators, and not if one of its ligands is their like. Any other bond to one counts as another species, and so as another step. Whether such a layer would form, or last at a process's temperature, isn't tested here. Each reactant and product is at its lowest found, in a cell of its own with the whole layer. But IrF6* was sought by landing the free molecule, so a lower form may lie behind a barrier. A path may pass through such a form, and the values still count from the given one.", "the_layer_alone_in_rev-vdW-DF2": {"copies_by_their_bonds": {"F to 1 Al": 4, "F to 2 Al and 1 Ir": 2, "F to 1 Al and 1 Ir": 2, "F to 2 Al": 2}, "it_rebuilds_the_face": "It moves atoms of the slab by up to about 1.5 Å."}, "search": "The learned potential PET-MAD began 18 scans and 40 guesses with the bonds half made, tried tops in 112 further arrangements of the spectators, and refined the lowest. DFT tried 3 of its lowest paths, and a lower one may exist. Moves between sites, of the spectators too, are taken to be faster than the step.", "known_errors": ["Against 15 barriers of small molecules on Ru, Rh, Ir and NiAl, derived from measurements (three are those of functionals that match molecular beams, one of them RPBE), the mean absolute error was 0.41 eV (46% of the mean size) in rev-vdW-DF2, 0.50 (55%) in r²SCAN+rVV10, 0.35 (39%) in optB88-vdW and 0.16 (18%) in RPBE. On average rev-vdW-DF2 put the 7 from the gas 0.56 eV (77%) too low, the 5 splittings on the surface 0.29 eV (31%) too low and the 3 recombinations 0.28 eV (22%) too high. In rev-vdW-DF2, 29 differences between them of over 0.2 eV (0.87 on average) were 58% off, and 86% had the right sign. So rev-vdW-DF2 missed our pass mark (0.2 eV and 25%, with differences under 50% off and 85% right in sign). RPBE met it. Trends between faces are barely tested. No measured case had a halogen, a precursor or a large ligand, or was on Mo or a silicide.", "In all 26 whole reactions that were checked against tabulated enthalpies (of metal halides, carbonyls and RuO₄), all four methods put the way from the gaseous precursor to the film too far uphill, by a mean 1.6 to 1.9 eV a molecule (47% to 57% of the mean size). Their spread doesn't show this error, and how it's shared among the steps is unknown.", "That check is of clean faces. Among spectators only two values were checked, water's binding among O on Ru and CO's barrier to burning among O on Rh (with 0.44 of a layer, against the measured 0.5), and the mean absolute error was 0.18 eV (20% of the mean size) in rev-vdW-DF2, 0.33 (37%) in r²SCAN+rVV10, 0.18 (21%) in optB88-vdW and 0.27 (30%) in RPBE. These are too few for a pass.", "A lower arrangement may exist. A fragment that is no step's reactant has seldom had such a start.", "Of 161 random states and tops on covered faces, a search twice as long from another seed found one lower by over 0.1 eV for 29 (18%), by 1.12 eV at most, and only a higher one for 25. It found one for 1 of the 2 that had none.", "In 14 random cases with no spin in the narrower cells, VASP's r²SCAN+rVV10 gave the saddles' heights over their two ends within 0.008 eV of this program's on average (1.0% of their mean size), and 0.04 eV at worst."], "outcome": "The top is a saddle that was converged on DFT's forces, with a negative curvature along its mode. DFT relaxations from its two sides gave the structures before and after it. Those could stop at 0.05 eV/Å, so either may be a shelf and no true minimum.", "top_above_the_reactants_eV": {"covered": {"rev-vdW-DF2": 0.25, "r²SCAN+rVV10": 0.12, "optB88-vdW": 0.32, "RPBE": 0.38, "range": "0.26 eV, 97% of their mean size (0.20 eV without RPBE)"}}, "top_above_the_free_molecule_eV": {"covered": {"rev-vdW-DF2": -4.47, "r²SCAN+rVV10": -5.36, "optB88-vdW": -5.08, "RPBE": -2.62, "range": "2.74 eV, 63% of their mean size (0.89 eV without RPBE)", "signs": "agree"}, "clean": {"rev-vdW-DF2": -4.17, "r²SCAN+rVV10": -4.51, "optB88-vdW": -4.67, "RPBE": -2.59}}, "rise_of_the_top_from_the_clean_face_eV": {"rev-vdW-DF2": -0.3, "r²SCAN+rVV10": -0.85, "optB88-vdW": -0.41, "RPBE": -0.03, "range": "0.82 eV, 206% of their mean size (0.55 eV without RPBE)", "signs": "too near zero to tell"}, "rates": {"about": "By transition-state theory, at kT/h over the highest in free energy of the top and the two sides, with no tunnelling, diffusion or count of equivalent paths. Where two fragments meet, a constant is per site, and is to be multiplied by both coverages. The adsorbate's atoms vibrate harmonically on a rigid slab, with imaginary modes and those under 50 cm⁻¹ raised to that, which understates the entropy of what is loosely bound. They leave out the layer's own vibrations and the entropy of its arrangements. The products apart have no energy here, so no rise to them is counted.", "°C": [200, 300, 400], "forward": {"rev-vdW-DF2_zero_point_change_to_the_top_eV": -0.01, "rev-vdW-DF2_prefactor_over_the_top_at_300_°C_per_s": "2.3e+12", "log10_rate_constant_per_s": {"rev-vdW-DF2": [9.7, 10.2, 10.5], "r²SCAN+rVV10": [11.1, 11.3, 11.5], "optB88-vdW": [9.1, 9.6, 10.1], "RPBE": [8.4, 9.1, 9.6], "range": [2.7, 2.2, 1.9], "range_without_RPBE": [2.0, 1.7, 1.4]}}, "from_the_gas": {"about": "Of an ideal gas that is trapped at every collision, and then either leaves or takes this step, on 15 sites a nm². It assumes a free way to where the path begins, which may be a ready hole in the layer, so the real chance may be orders of magnitude lower.", "collisions_per_site_and_s_at_10_Pa": [4600.0, 4200.0, 3900.0], "log10_chance_per_collision_if_the_way_in_is_free": {"rev-vdW-DF2": [0.0, 0.0, 0.0], "r²SCAN+rVV10": [0.0, 0.0, 0.0], "optB88-vdW": [0.0, 0.0, 0.0], "RPBE": [0.0, 0.0, 0.0], "range": [0.0, 0.0, 0.0], "range_without_RPBE": [0.0, 0.0, 0.0]}}}, "in_rev-vdW-DF2": {"apart": {"IrF6*": "Ir to 1 Al and 1 Ir; F to 1 Al (×4)"}, "along_the_path": {"before": {"eV_against_the_top_on_the_structures_mesh": -0.01, "parting_Ir1–F5_Å": 2.29, "bonded": "Ir to 1 Al and 1 Ir; F to 1 Al (×4)"}, "top": {"eV_against_the_top_on_the_structures_mesh": 0.0, "parting_Ir1–F5_Å": 2.51, "bonded": "Ir to 1 Al and 1 Ir; F to 1 Al (×3); F to 1 Al and 1 Ir"}, "after": {"eV_against_the_top_on_the_structures_mesh": -0.38, "parting_Ir1–F5_Å": 3.43, "bonded": "Ir to 2 Al and 1 Ir; F to 1 Al (×3); F to 1 Al and 1 Ir"}}, "at_the_top": {"bonds_to_the_slab_Å": {"Ir1–Ir(s)": [2.85], "Ir1–Al(s)": [3.0], "F2–Al(s)": [1.8], "F3–Al(s)": [1.79], "F5–Al(s)": [1.79], "F5–Ir(s)": [2.32], "F7–Al(s)": [1.75]}, "own_bonds_Å": {"Ir1–F2": 2.0, "Ir1–F3": 2.16, "Ir1–F4": 1.88, "Ir1–F6": 1.88, "Ir1–F7": 2.04}, "bader_charge_e": -2.32, "bader_charges_e": {"Ir1": 1.62, "F2": -0.7, "F3": -0.76, "F4": -0.49, "F5": -0.8, "F6": -0.45, "F7": -0.74}, "work_function_eV": {"the_layer_alone": 6.81, "with_it": 7.21}, "wavenumbers_cm-1": "19 63 82 109 136 157 182 189 209 230 234 259 359 412 425 438 466 504 543 630 645", "to_the_nearest_spectators_Å": ["F3–F(l) 2.48", "F2–F(l) 2.53", "F5–F(l) 2.54"], "structure_Å": "Ir1 0.00 0.00 1.34; F2 -1.77 -0.93 1.27; F3 -0.56 1.90 0.48; F4 0.52 -1.51 2.32; F5 1.28 -1.61 -0.10; F6 -0.65 1.02 2.77; F7 1.83 0.85 1.66; Al(s) -2.38 -0.59 -0.40; Ir(s) 0.08 -0.20 -1.50; Al(s) -0.71 2.22 -1.27; Al(s) 0.73 -2.92 -1.18; Al(s) 2.82 0.84 0.22; F(l) -0.03 4.27 -0.01; F(l) -2.90 1.01 0.09; F(l) 3.62 -0.68 0.13"}}, "notes": ["The two faces' tops are bound in unlike ways, so their difference includes a change of path."], "doubts": ["The barrier to getting through the layer from the gas has no estimate here, and may be what limits this step.", "Some of these results are doubtful; see the notes after them."], "notes_on_the_results": {"doubts": ["IrF6*, with the layer, moves an atom of the slab by about 2.08 Å, so it doesn't simply lie on the face as that was cut.", "In rev-vdW-DF2 1 of 5 starts of IrF6* didn't stay as they were. The lowest of those moved an atom of the surface by 2.2 Å, 0.03 eV below the given state, which may be short-lived.", "On PET-MAD 26 of 112 starts of IrF6* broke up, so it may split where it reaches the slab, as most of those starts put it in a ready hole in the layer. Its state is only the lowest that stayed whole.", "On a rigid slab the saddle has no imaginary mode, so its lowest one is left out of the rates.", "The top, with the layer, moves an atom of the slab by about 1.93 Å, so it doesn't simply lie on the face as that was cut.", "The clean face's top moves an atom of the slab by 1.42 Å, so it doesn't simply lie on the face as that was cut."]}, "run_times": ["a search for a fragment's layers with the learned potential PET-MAD (84 atoms): 1,885 s on 16 vCPUs (AMD EPYC).", "anneals by molecular dynamics, and relaxations with a learned potential, and not DFT (74 atoms): 93 s on one shared H100.", "relaxations with a learned potential, and not DFT (74 atoms): 2 s on one shared H100.", "rev-vdW-DF2 relaxation of a slab in our DFT code, 5 runs (74 atoms): 43 to 198 s each on 16 vCPUs (AMD EPYC, Intel Xeon).", "rev-vdW-DF2 single point on a slab in our DFT code, with a search for lower electronic states, 6 runs (74 to 81 atoms): 24 to 484 s each on 16 vCPUs (AMD EPYC, Intel Xeon).", "a search for a fragment's poses with the learned potential PET-MAD (71 atoms): 830 s on 16 vCPUs (AMD EPYC).", "a search for a step's saddles with the learned potential PET-MAD, 2 runs (71 to 81 atoms): 1,211 to 1,566 s each on 16 vCPUs (AMD EPYC, Intel Xeon).", "a search for a fragment's poses among spectators with the learned potential PET-MAD (81 atoms): 1,349 s on 16 vCPUs (Intel Xeon).", "rev-vdW-DF2 search for a saddle and its ends in our DFT code, with the learned potential PET-MAD choosing the steps (81 atoms): 1,627 s on 16 vCPUs (Intel Xeon).", "r²SCAN+rVV10 single point on a slab in our DFT code, with a search for lower electronic states, 3 runs (74 to 81 atoms): 98 to 231 s each on 16 vCPUs (AMD EPYC).", "optB88-vdW single point on a slab in our DFT code, with a search for lower electronic states, 3 runs (74 to 81 atoms): 27 to 36 s each on 16 vCPUs (AMD EPYC).", "RPBE single point on a slab in our DFT code, with a search for lower electronic states, 3 runs (74 to 81 atoms): 61 to 94 s each on 16 vCPUs (Intel Xeon).", "rev-vdW-DF2 force constants of an adsorbate by finite differences in our DFT code, 2 runs (81 atoms): 253 to 260 s each on 16 vCPUs (AMD EPYC)."]}